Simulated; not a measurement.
{"subject": "Diffusion of Ar along the coincidence interface of Cu(111) with Ti-terminated TiN(111)", "series": ["Solutes and the host's own atoms diffusing along the coincidence interface of Cu(111) with Ti-terminated TiN(111), in which the moving element changes", "Diffusion of Ar along interfaces of Cu (fcc), in which the liner or cap changes"], "method": "Plane-wave PAW r²SCAN, at a cutoff of 510 eV, with no spin–orbit coupling, zero-point energy, tunnelling or entropy. The periodic cell has 147 sites and one defect, 8.8 Å from its images. Its size is fixed, as are the atoms at its second interface, 14.7 Å away through the Cu and 9.6 Å on the other side. The perfect crystal's cell has 108 sites, and meshes that are about as dense. A learned potential proposed the defect's forms and the hops between them, some of several atoms at once, from 4.5 Å into the Cu, where heights are negative, to 1.0 Å beyond the interface. The guest wasn't tried on the sites of the TiN or inside that, where it may lie lower. An optimiser of ours then relaxed on r²SCAN's forces the forms that might be lowest, and the forms and saddles of the lowest routes, aiming at 0.03 eV/Å, on 6 k-points and with a Gaussian smearing of 0.25 eV. Those runs had no spin. It passed by those of the host's hops that the potential, corrected by the case's DFT results, put about 0.3 eV or more under their route's top. Hops in which atoms pass from site to site in a ring round the cell were left out. Each relaxed hop was traced from end to end, in steps that move no atom by more than about 1 Å, so a short one may have no points but its ends and its top. No frequencies were calculated. Each energy is a single point on 35 k-points, with a search for lower electronic states, extrapolated from a smearing of 0.15 eV. There the program solves a few k-points and interpolates to the rest, and the search's trials take a coarser mesh. The other methods are such single points on r²SCAN's deciding structures, on 35 k-points, scaled to their own volume of Cu: PBEsol (480 eV, lengths × 0.9964) and RPBE (480 eV, lengths × 1.0269). Lengths, charges and moments are r²SCAN's. A route is a chain of hops that carries Ar on without end, at least partly along the named direction, and its migration barrier is its highest point over that defect's lowest form. A guest and its vacancy or extra atom travel together, within about half the cell's width, so routes on which they part are left out. Each activation energy counts from the lowest state in its own cell, so where the interface binds the mover it can have a higher one than the crystal and still carry more. An activation energy adds the cost of forming that defect from the lowest state of Ar in the same cell, with the host's atoms taken from or given to the perfect crystal.", "known_errors": "In random cases without a gap, a second search, twice as hard and on another potential, changed the easiest direction's value by 0.03 eV on average (2% of the mean value), and by over 0.1 eV in 4 of 32, and the other direction's by 0.02 eV on average (1% of the mean value), and by over 0.1 eV in 3 of 32. In tests, mostly of metals' grain boundaries, a new search in a cell of about twice the area changed the easiest direction's value by 0.15 eV on average (8% of the mean value), and by over 0.1 eV in 7 of 12, and the other direction's by 0.13 eV on average (6% of the mean value), and by over 0.1 eV in 3 of 11. One ordered boundary or interface at 0 K isn't a real one, which is more disordered and has many routes.", "lab_check": "This sort missed its lab check, of activation energies along wires' interfaces. Differences between liners or caps were off by 0.39 eV, or 128% of their measured size. Real liners and caps are often amorphous, and ours are crystals.", "clean_interface": {"method": "r²SCAN", "surface_cells_of_wire_and_partner": [4, 3], "angle_between_their_shortest_lattice_vectors_deg": 30.0, "wire_strain_percent": 0, "partner_principal_strains_percent": [-2.4, -2.4], "wire_thickness_A": 14.7, "partner_thickness_A": 9.6, "wire_atoms_in_a_full_layer": 12, "wire_atoms_added_at_the_interface": 0, "wires_outer_layers": [{"atoms": 12, "spacing_from_the_partners_first_layer_A": 2.27}], "pairs_across_the_interface": {"Cu-N": {"shortest_A": 3.52}, "Cu-Ti": {"shortest_A": 2.5, "within_3.5_A": {"pairs_per_nm2": 54.2, "mean_A": 2.87}}}, "work_of_separation_J_m2": 3.65, "work_of_parting_one_layer_within_the_wire_J_m2": 3.0, "found_by": "learned potentials' searches over translations and the number of the wire's atoms, with the lowest forms relaxed in r²SCAN. The orientation and termination were chosen, and the interface was kept sharp."}, "doubts": ["Some of these results are doubtful; see the notes after them."], "in_the_perfect_crystal": [{"defect": "Ar on a site", "searched": {"PET-MAD": {"starts": 5, "forms": 1}, "r²SCAN": {"forms": 1}}, "forms": [{"form": "A", "Ar": {"neighbours_A": {"Cu": [2.67, 2.67, 2.67, 2.67, 2.67, 2.67, 2.67, 2.67, 2.67, 2.67, 2.67, 2.67]}, "next_atom_beyond_those_A": 3.57, "Voronoi_volume_A3": 13.4, "from_the_nearest_Cu_site_A": 0.01, "Bader_charge_e": -0.15}, "over_the_lowest_form_eV": {"r²SCAN": 0.0}}], "lowest_form_over_the_lowest_state_of_Ar_here_eV": {"r²SCAN": 0.01, "PBEsol": 0.0, "RPBE": 0.03}}, {"defect": "Ar in place of Cu, with one Cu vacancy", "searched": {"PET-MAD": {"starts": 20, "forms": 5, "paths": 7}, "r²SCAN": {"forms": 2, "paths": 1}}, "forms": [{"form": "A", "Ar": {"neighbours_A": {"Cu": [2.44, 2.44, 2.44, 2.44]}, "next_atom_beyond_those_A": 2.89, "Voronoi_volume_A3": 16.1, "from_the_nearest_Cu_site_A": 1.26, "Bader_charge_e": -0.11}, "emptiest_Cu_site_before_it_was_emptied": {"neighbours_A": {"Cu": [2.53, 2.53, 2.53, 2.53, 2.53, 2.53, 2.53, 2.53, 2.53, 2.53, 2.53, 2.53]}, "next_atom_beyond_those_A": 3.58, "Voronoi_volume_A3": 11.4}, "nearest_atom_to_that_site_now_A": 1.26, "Ar_to_that_A": 1.26, "over_the_lowest_form_eV": {"r²SCAN": 0.0}}, {"form": "B", "Ar": {"neighbours_A": {"Cu": [2.66, 2.66, 2.66, 2.66, 2.67, 2.67, 2.67, 2.67, 2.68, 2.68, 2.7, 2.7]}, "next_atom_beyond_those_A": 3.56, "Voronoi_volume_A3": 13.5, "from_the_nearest_Cu_site_A": 0.01, "Bader_charge_e": -0.15}, "emptiest_Cu_site_before_it_was_emptied": {"neighbours_A": {"Cu": [2.53, 2.53, 2.53, 2.53, 2.53, 2.53, 2.53, 2.53, 2.53, 2.53, 2.53, 2.53]}, "next_atom_beyond_those_A": 3.58, "Voronoi_volume_A3": 11.4}, "nearest_atom_to_that_site_now_A": 2.37, "Ar_to_that_A": 4.37, "over_the_lowest_form_eV": {"r²SCAN": 1.13}}], "lowest_form_over_the_lowest_state_of_Ar_here_eV": {"r²SCAN": 0.0, "PBEsol": 0.14, "RPBE": 0.0}, "main_hops": [{"hop": 1, "between_forms": ["A", "B"], "atoms_that_move_A": [["Cu", 2.38], ["Ar", 1.26]], "Ar_at_the_top": {"neighbours_A": {"Cu": [2.51, 2.53, 2.57, 2.64, 2.66, 2.73, 2.78, 2.8, 2.81, 2.83, 2.87, 2.93]}, "next_atom_beyond_those_A": 3.3, "Voronoi_volume_A3": 14.1, "Bader_charge_e": -0.14}, "top_over_its_two_ends_eV": {"r²SCAN": [1.31, 0.18]}, "top_over_the_lowest_form_eV": {"r²SCAN": 1.31}}], "lowest_route_in_any_direction": {"hops_in_a_repeat": 4, "repeat_A": 2.53, "highest_hop": 1, "migration_barrier_eV": {"r²SCAN": 1.31, "PBEsol": 1.3, "RPBE": 1.14}}}, {"defect": "Ar as an interstitial, or on a site beside an interstitial Cu atom", "not_calculated": "The learned potential put this defect's forms, and any routes that it found, over 1 eV above another's."}], "at_the_interface": [{"defect": "Ar on a site", "searched": {"PET-MAD": {"starts": 20, "forms": 5}, "r²SCAN": {"forms": 3}}, "forms": [{"form": "A", "Ar": {"height_A": -3.07, "neighbours_A": {"Cu": [2.52, 2.61, 2.63, 2.64, 2.67, 2.67, 2.67, 2.7, 2.72, 2.74, 2.78, 2.82]}, "next_atom_beyond_those_A": 3.36, "Voronoi_volume_A3": 13.5, "from_the_nearest_Cu_site_A": 0.21, "Bader_charge_e": -0.15}, "over_the_lowest_form_eV": {"r²SCAN": 0.0}}, {"form": "B", "Ar": {"height_A": -0.83, "neighbours_A": {"Ti": [2.37], "Cu": [2.42]}, "next_atom_beyond_those_A": 2.67, "Voronoi_volume_A3": 14.4, "from_the_nearest_Cu_site_A": 0.38}, "over_the_lowest_form_eV": {"r²SCAN": 0.05}}]}, {"defect": "Ar in place of Cu, with one Cu vacancy", "searched": {"PET-MAD": {"starts": 96, "forms": 49, "paths": 144}, "r²SCAN": {"forms": 11, "paths": 8, "further_tops_looked_at": 5}}, "forms": [{"form": "A", "Ar": {"height_A": -0.81, "neighbours_A": {"Ti": [2.59, 2.59, 2.59], "Cu": [2.61]}, "next_atom_beyond_those_A": 3.15, "Voronoi_volume_A3": 18.2, "from_the_nearest_Cu_site_A": 1.5, "Bader_charge_e": -0.2}, "emptiest_Cu_site_before_it_was_emptied": {"height_A": -1.16, "neighbours_A": {"Cu": [2.4, 2.49, 2.53, 2.53, 2.54, 2.54, 2.54, 2.59, 2.66], "Ti": [2.5]}, "next_atom_beyond_those_A": 3.12, "Voronoi_volume_A3": 12.5}, "nearest_atom_to_that_site_now_A": 1.51, "Ar_to_that_A": 1.51, "host_atoms_well_off_their_sites": 4, "over_the_lowest_form_eV": {"r²SCAN": 0.0}}, {"form": "B", "Ar": {"height_A": -3.13, "neighbours_A": {"Cu": [2.45, 2.46, 2.48, 2.51]}, "next_atom_beyond_those_A": 2.85, "Voronoi_volume_A3": 16.2, "from_the_nearest_Cu_site_A": 1.11, "Bader_charge_e": -0.11}, "emptiest_Cu_site_before_it_was_emptied": {"height_A": -3.23, "neighbours_A": {"Cu": [2.5, 2.5, 2.5, 2.52, 2.52, 2.52, 2.54, 2.54, 2.54, 2.56, 2.56, 2.56]}, "next_atom_beyond_those_A": 3.57, "Voronoi_volume_A3": 11.4}, "nearest_atom_to_that_site_now_A": 1.4, "Ar_to_that_A": 1.4, "over_the_lowest_form_eV": {"r²SCAN": 0.54}}, {"form": "C", "Ar": {"height_A": -2.87, "neighbours_A": {"Cu": [2.5, 2.61, 2.63, 2.67, 2.68, 2.69, 2.71, 2.72, 2.83, 2.85, 2.92, 2.93]}, "next_atom_beyond_those_A": 3.28, "Voronoi_volume_A3": 14.2, "from_the_nearest_Cu_site_A": 0.48, "Bader_charge_e": -0.14}, "emptiest_Cu_site_before_it_was_emptied": {"height_A": -1.16, "neighbours_A": {"Cu": [2.4, 2.49, 2.53, 2.53, 2.54, 2.54, 2.54, 2.59, 2.66], "Ti": [2.5]}, "next_atom_beyond_those_A": 3.12, "Voronoi_volume_A3": 12.5}, "nearest_atom_to_that_site_now_A": 1.9, "Ar_to_that_A": 4.12, "host_atoms_well_off_their_sites": 1, "over_the_lowest_form_eV": {"r²SCAN": 1.68}}], "lowest_form_over_the_lowest_state_of_Ar_here_eV": {"r²SCAN": 0.0, "PBEsol": 0.0, "RPBE": 0.0}, "main_hops": [{"hop": 1, "between_forms": ["one that isn't listed", "B"], "atoms_that_move_A": [["Cu", 2.67]], "Cu_at_the_top": {"height_A": -2.42, "neighbours_A": {"Cu": [2.33, 2.35, 2.41, 2.44, 2.61, 2.72, 2.8, 2.91], "Ar": [2.62]}, "next_atom_beyond_those_A": 3.12, "Voronoi_volume_A3": 14.1, "Bader_charge_e": 0.05}, "top_over_the_lowest_form_eV": {"r²SCAN": 1.77}}, {"hop": 2, "between_forms": ["one that isn't listed", "one that isn't listed"], "atoms_that_move_A": [["Cu", 2.39], ["Ar", 1.0]], "Ar_at_the_top": {"height_A": -3.12, "neighbours_A": {"Cu": [2.56, 2.57, 2.59, 2.6, 2.66, 2.7, 2.71, 2.78, 2.82, 2.83, 2.89, 2.89]}, "next_atom_beyond_those_A": 3.42, "Voronoi_volume_A3": 14.1, "Bader_charge_e": -0.14}, "top_over_the_lowest_form_eV": {"r²SCAN": 1.84}}, {"hop": 3, "between_forms": ["C", "B"], "atoms_that_move_A": [["Cu", 2.33], ["Ar", 1.45]], "Ar_at_the_top": {"height_A": -3.17, "neighbours_A": {"Cu": [2.54, 2.58, 2.61, 2.61, 2.69, 2.69, 2.7, 2.7, 2.8, 2.86, 2.87, 2.89]}, "next_atom_beyond_those_A": 3.33, "Voronoi_volume_A3": 13.9, "Bader_charge_e": -0.14}, "top_over_its_two_ends_eV": {"r²SCAN": [0.19, 1.32]}, "top_over_the_lowest_form_eV": {"r²SCAN": 1.87}}], "lowest_route_along_[-101]": {"highest_hop": 3, "migration_barrier_eV": {"r²SCAN": 1.87, "PBEsol": 1.81, "RPBE": 1.62}}, "lowest_route_along_[1-21]": {"highest_hop": 3, "migration_barrier_eV": {"r²SCAN": 1.87, "PBEsol": 1.81, "RPBE": 1.62}}}, {"defect": "Ar as an interstitial, or on a site beside an interstitial Cu atom", "searched": {"PET-MAD": {"starts": 109, "forms": 31, "paths": 424}, "r²SCAN": {"forms": 3, "paths": 1, "further_tops_looked_at": 22}}, "forms": [{"form": "A", "Ar": {"height_A": -1.13, "neighbours_A": {"Ti": [2.46], "Cu": [2.48, 2.67, 2.68, 2.7, 2.73, 2.75, 2.79, 2.81, 2.84]}, "next_atom_beyond_those_A": 3.21, "Voronoi_volume_A3": 14.7, "from_the_nearest_Cu_site_A": 0.34}, "Cu_atom_farthest_off_a_site": {"height_A": -3.86, "neighbours_A": {"Cu": [2.14, 2.23, 2.24, 2.28, 2.29, 2.53, 2.56, 2.57, 2.58, 2.6]}, "next_atom_beyond_those_A": 3.35, "Voronoi_volume_A3": 10.2, "from_the_nearest_Cu_site_A": 1.09}, "Ar_to_that_A": 5.26, "host_atoms_well_off_their_sites": 2, "over_the_lowest_form_eV": {"r²SCAN": 0.0}}, {"form": "B", "Ar": {"height_A": -2.63, "neighbours_A": {"Cu": [2.14, 2.18, 2.19, 2.19]}, "next_atom_beyond_those_A": 2.84, "Voronoi_volume_A3": 12.0, "from_the_nearest_Cu_site_A": 1.56, "Bader_charge_e": -0.17}, "over_the_lowest_form_eV": {"r²SCAN": 0.36}}], "main_hops": [{"hop": 1, "between_forms": ["B", "B"], "atoms_that_move_A": [["Ar", 5.06]], "Ar_at_the_top": {"height_A": -2.59, "neighbours_A": {"Cu": [2.16, 2.16, 2.2]}, "next_atom_beyond_those_A": 2.43, "Voronoi_volume_A3": 12.2}, "top": "A saddle that converged only to 0.20 eV/Å.", "top_over_its_two_ends_eV": {"r²SCAN": [0.12, 0.12]}, "top_over_the_lowest_form_eV": {"r²SCAN": 0.49}}], "lowest_route_along_[-101]": {"hops_in_a_repeat": 1, "repeat_A": {"[-101]": 2.53, "[1-21]": 4.38}, "highest_hop": 1, "migration_barrier_eV": {"r²SCAN": 0.49, "PBEsol": 0.49, "RPBE": 0.58}}, "lowest_route_along_[1-21]": {"hops_in_a_repeat": 1, "repeat_A": {"[-101]": 2.53, "[1-21]": 4.38}, "highest_hop": 1, "migration_barrier_eV": {"r²SCAN": 0.49, "PBEsol": 0.49, "RPBE": 0.58}}}], "result": {"in the perfect crystal": {"carried_in_r²SCAN_by": "Ar in place of Cu, with one Cu vacancy", "activation_energy_eV": {"r²SCAN": 1.31, "PBEsol": 1.44, "RPBE": 1.14}}, "along [-101]": {"carried_in_r²SCAN_by": "Ar in place of Cu, with one Cu vacancy", "activation_energy_eV": {"r²SCAN": 1.87, "PBEsol": 1.81, "RPBE": 1.62}}, "along [1-21]": {"carried_in_r²SCAN_by": "Ar in place of Cu, with one Cu vacancy", "activation_energy_eV": {"r²SCAN": 1.87, "PBEsol": 1.81, "RPBE": 1.62}}, "easiest_top_over_the_lowest_state_in_the_perfect_crystal_eV": {"r²SCAN": 1.04, "PBEsol": 1.13, "RPBE": 0.84}, "easiest_direction_less_the_perfect_crystal_eV": {"r²SCAN": 0.56, "PBEsol": 0.37, "RPBE": 0.48}, "with_the_segregation_energy_counted": {"about": "That difference plus the segregation energy is the change in the activation energy of the flux of Ar, while it's dilute and in equilibrium with the perfect crystal. A strongly bound one soon fills its sites, and then gains less.", "easiest_direction_less_the_perfect_crystal_eV": {"r²SCAN": -0.26, "PBEsol": -0.31, "RPBE": -0.3}, "agreement": "The methods agree on the sign. In r²SCAN, PBEsol and RPBE that flux has a lower activation energy along the interface. They span 0.05 eV, or 16% of the largest."}, "log10_rates": {"about": "The common logarithm of (kT/h) exp(−E/kT), per second, with that activation energy as E. The prefactor is assumed, and entropies and correlation are left out, so it may be off by a few powers of ten.", "at_100_C": {"easiest direction": {"r²SCAN": -12.4, "PBEsol": -11.6, "RPBE": -9.0, "spread": 3.4}, "perfect crystal": {"r²SCAN": -4.8, "PBEsol": -6.6, "RPBE": -2.5, "spread": 4.1}}, "at_400_C": {"easiest direction": {"r²SCAN": -0.9, "PBEsol": -0.4, "RPBE": 1.0, "spread": 1.9}, "perfect crystal": {"r²SCAN": 3.3, "PBEsol": 2.4, "RPBE": 4.6, "spread": 2.2}}}}, "structures": {"of": "Ar in place of Cu, with one Cu vacancy, at the interface, relaxed in r²SCAN", "cell_A": [[7.5849, 4.3791, 0.0], [-7.5849, 4.3791, 0.0], [0.0, 0.0, 24.2582]], "interface_at_z_A": 12.13, "symbols": "N N N Ti Ti Ti N N N Ti Ti Ti N N N Ti Ti Ti Cu Cu Cu Cu Cu Cu Cu Cu Cu Cu Cu Cu Ti Ti Ti N N N Ti Ti Ti N N N Ti Ti Ti Ti Ti Ti N N N Ti Ti Ti N N N Ti Ti Ti Ti Ti Ti N N N Ti Ti Ti N N N Ti Ti Ti Cu Cu Cu Cu Cu Cu Cu Cu Cu Cu Cu Cu Cu Cu Cu Cu Cu Cu Cu Cu Cu Cu Cu Cu Cu Cu Cu Cu Cu Cu Cu Cu Cu Cu Cu Cu Cu Cu Cu Cu Cu Cu Cu Cu Cu Cu Cu Cu Cu Cu Cu Cu Cu Cu Cu Cu Cu Cu Cu Cu Cu Cu Cu Cu Cu Cu Cu Cu Cu Cu Ar", "lowest_form_A": [[-1.7, 2.94, 19.38], [0.83, 1.48, 19.42], [3.36, 0.02, 19.42], [2.54, 1.51, 20.56], [-2.52, 4.37, 20.56], [-0.04, 2.94, 20.56], [-4.22, 7.32, 19.38], [-1.7, 5.86, 19.42], [0.83, 4.4, 19.42], [0.01, 5.89, 20.56], [-5.05, 8.75, 20.56], [-2.57, 7.32, 20.56], [0.83, 7.32, 19.38], [3.36, 5.86, 19.42], [5.89, 4.4, 19.42], [5.06, 5.89, 20.56], [0.01, 8.75, 20.56], [2.49, 7.32, 20.56], [0.97, 2.94, 22.84], [2.03, 0.63, 22.84], [4.56, 0.86, 22.84], [-1.7, 2.94, 22.77], [-1.56, 7.32, 22.84], [-0.5, 5.01, 22.84], [2.03, 5.24, 22.84], [-4.22, 7.32, 22.77], [3.5, 7.32, 22.84], [4.56, 5.01, 22.84], [7.08, 5.24, 22.84], [0.83, 7.32, 22.77], [2.58, 1.48, 13.24], [-2.54, 4.38, 13.24], [-0.04, 2.99, 13.23], [-0.84, 1.48, 14.4], [1.67, 0.03, 14.4], [1.67, 2.92, 14.4], [3.36, 0.02, 15.64], [-1.69, 2.94, 15.64], [0.84, 1.48, 15.63], [-0.01, 0.02, 16.91], [-0.01, 2.94, 16.91], [2.52, 1.48, 16.91], [1.67, 2.94, 18.18], [-0.85, 1.47, 18.18], [1.68, 0.02, 18.18], [0.01, 5.86, 13.24], [-5.06, 8.78, 13.31], [-2.54, 7.33, 13.24], [-3.37, 5.86, 14.42], [-0.85, 4.4, 14.42], [-0.85, 7.31, 14.42], [0.84, 4.39, 15.64], [-4.22, 7.31, 15.64], [-1.69, 5.86, 15.63], [-2.54, 4.4, 16.91], [-2.54, 7.32, 16.91], [-0.01, 5.86, 16.91], [-0.86, 7.32, 18.18], [-3.38, 5.85, 18.18], [-0.85, 4.4, 18.18], [5.04, 5.86, 13.31], [-0.04, 8.72, 13.23], [2.53, 7.31, 13.31], [1.67, 5.86, 14.44], [4.21, 4.39, 14.44], [4.21, 7.32, 14.44], [5.9, 4.4, 15.64], [0.84, 7.32, 15.64], [3.36, 5.86, 15.67], [2.52, 4.39, 16.92], [2.52, 7.32, 16.92], [5.05, 5.86, 16.92], [4.2, 7.32, 18.19], [1.68, 5.85, 18.19], [4.21, 4.4, 18.19], [2.12, 2.19, 0.65], [3.36, 0.02, 0.66], [0.8, 0.01, 0.65], [-0.42, 2.24, 0.65], [3.37, 1.48, 2.72], [2.1, 3.66, 2.72], [-0.43, 3.67, 2.72], [0.83, 1.48, 2.71], [-0.43, 0.75, 4.77], [-1.7, 2.95, 4.78], [0.84, 2.94, 4.77], [2.1, 0.75, 4.77], [0.83, -0.01, 6.81], [-0.45, 2.23, 6.81], [2.13, 2.22, 6.81], [3.36, 0.02, 6.86], [-0.41, 3.64, 8.95], [0.84, 1.48, 8.71], [3.33, 1.49, 8.95], [2.11, 3.67, 8.89], [2.09, -0.72, 8.89], [-2.09, 0.33, 11.05], [-2.12, 2.71, 11.05], [-0.41, 6.57, 0.66], [0.83, 4.4, 0.66], [-1.72, 4.39, 0.66], [-2.95, 6.62, 0.66], [0.84, 5.85, 2.72], [-0.43, 8.04, 2.72], [-2.96, 8.06, 2.72], [-1.69, 5.86, 2.72], [-2.96, 5.13, 4.79], [-4.21, 7.32, 4.78], [-1.69, 7.32, 4.79], [-0.43, 5.12, 4.79], [-1.7, 4.41, 6.86], [-2.95, 6.59, 6.86], [-0.43, 6.58, 6.86], [0.84, 4.4, 6.86], [-2.92, 8.03, 8.94], [-1.69, 5.86, 8.94], [0.8, 5.85, 8.94], [-0.41, 8.08, 8.95], [-1.05, 7.06, 11.08], [-0.98, 4.7, 11.08], [-3.06, 5.82, 11.08], [-4.21, 7.8, 11.05], [4.65, 6.57, 0.65], [5.89, 4.4, 0.66], [3.34, 4.39, 0.66], [2.11, 6.62, 0.66], [5.9, 5.86, 2.72], [4.62, 8.05, 2.72], [2.09, 8.05, 2.72], [3.36, 5.86, 2.72], [2.1, 5.12, 4.78], [0.83, 7.31, 4.78], [3.35, 7.32, 4.78], [4.63, 5.14, 4.78], [3.39, 4.4, 6.85], [2.09, 6.57, 6.85], [4.62, 6.61, 6.85], [5.9, 4.4, 6.86], [3.37, 5.86, 8.9], [5.89, 5.87, 8.89], [4.64, 8.09, 8.94], [3.3, 8.28, 11.04], [3.36, 5.86, 11.28], [1.3, 4.59, 11.05], [1.24, 7.07, 11.05], [0.84, 1.48, 11.32]], "top_of_the_easiest_route_A": [[-1.7, 2.94, 19.38], [0.83, 1.48, 19.42], [3.36, 0.02, 19.42], [2.54, 1.51, 20.56], [-2.52, 4.37, 20.56], [-0.04, 2.94, 20.56], [-4.22, 7.32, 19.38], [-1.7, 5.86, 19.42], [0.83, 4.4, 19.42], [0.01, 5.89, 20.56], [-5.05, 8.75, 20.56], [-2.57, 7.32, 20.56], [0.83, 7.32, 19.38], [3.36, 5.86, 19.42], [5.89, 4.4, 19.42], [5.06, 5.89, 20.56], [0.01, 8.75, 20.56], [2.49, 7.32, 20.56], [0.97, 2.94, 22.84], [2.03, 0.63, 22.84], [4.56, 0.86, 22.84], [-1.7, 2.94, 22.77], [-1.56, 7.32, 22.84], [-0.5, 5.01, 22.84], [2.03, 5.24, 22.84], [-4.22, 7.32, 22.77], [3.5, 7.32, 22.84], [4.56, 5.01, 22.84], [7.08, 5.24, 22.84], [0.83, 7.32, 22.77], [2.59, 1.5, 13.29], [-2.5, 4.39, 13.27], [-0.02, 2.9, 13.29], [-0.83, 1.46, 14.46], [1.72, 0.02, 14.45], [1.7, 2.93, 14.42], [3.38, 0.01, 15.65], [-1.68, 2.94, 15.66], [0.86, 1.48, 15.67], [0.0, 0.01, 16.92], [0.0, 2.94, 16.92], [2.54, 1.48, 16.92], [1.68, 2.94, 18.19], [-0.84, 1.47, 18.19], [1.68, 0.02, 18.19], [0.05, 5.84, 13.3], [-5.01, 8.76, 13.26], [-2.5, 7.31, 13.11], [-3.33, 5.87, 14.42], [-0.82, 4.39, 14.43], [-0.84, 7.3, 14.41], [0.86, 4.39, 15.65], [-4.19, 7.32, 15.63], [-1.67, 5.86, 15.63], [-2.52, 4.4, 16.92], [-2.52, 7.31, 16.91], [0.0, 5.85, 16.92], [-0.85, 7.32, 18.19], [-3.37, 5.85, 18.18], [-0.84, 4.4, 18.19], [5.08, 5.88, 13.28], [0.05, 8.76, 13.34], [2.51, 7.31, 13.28], [1.71, 5.84, 14.44], [4.25, 4.38, 14.4], [4.22, 7.32, 14.43], [5.91, 4.38, 15.64], [0.86, 7.31, 15.66], [3.38, 5.86, 15.65], [2.54, 4.39, 16.92], [2.54, 7.32, 16.92], [5.06, 5.85, 16.92], [4.2, 7.32, 18.19], [1.68, 5.85, 18.19], [4.21, 4.4, 18.18], [2.06, 2.2, 0.65], [3.3, 0.03, 0.65], [0.74, 0.02, 0.64], [-0.49, 2.25, 0.64], [3.25, 1.5, 2.7], [1.98, 3.68, 2.7], [-0.55, 3.7, 2.7], [0.71, 1.5, 2.7], [-0.61, 0.78, 4.76], [-1.89, 2.98, 4.73], [0.66, 2.98, 4.75], [1.94, 0.79, 4.74], [0.64, 0.0, 6.69], [-0.7, 2.29, 6.74], [1.92, 2.29, 6.75], [3.13, 0.06, 6.83], [-0.76, 3.81, 8.9], [3.11, 1.52, 8.9], [1.82, 3.8, 8.88], [0.59, 3.28, 10.99], [1.72, 0.73, 11.15], [-0.9, 0.88, 11.26], [-1.92, 3.06, 11.06], [-0.47, 6.58, 0.65], [0.77, 4.41, 0.65], [-1.79, 4.4, 0.64], [-3.01, 6.63, 0.65], [0.72, 5.87, 2.7], [-0.55, 8.06, 2.71], [-3.06, 8.08, 2.71], [-1.81, 5.88, 2.7], [-3.13, 5.16, 4.76], [-4.37, 7.36, 4.73], [-1.85, 7.35, 4.8], [-0.6, 5.17, 4.78], [-1.92, 4.44, 6.8], [-3.19, 6.63, 6.81], [-0.67, 6.66, 6.91], [0.6, 4.45, 6.85], [-3.34, 8.05, 8.89], [-2.06, 5.86, 8.86], [0.49, 5.95, 8.96], [-1.07, 7.85, 9.54], [-0.92, 5.34, 11.01], [-3.37, 5.26, 11.03], [-4.6, 7.34, 11.04], [4.58, 6.58, 0.65], [5.83, 4.41, 0.65], [3.27, 4.4, 0.65], [2.04, 6.63, 0.65], [5.78, 5.88, 2.71], [4.5, 8.07, 2.69], [1.98, 8.07, 2.7], [3.25, 5.88, 2.7], [1.93, 5.16, 4.76], [0.66, 7.32, 4.74], [3.19, 7.35, 4.77], [4.47, 5.16, 4.78], [3.14, 4.44, 6.8], [1.87, 6.61, 6.83], [4.41, 6.62, 6.84], [5.68, 4.43, 6.92], [1.9, 7.95, 8.94], [3.06, 5.87, 8.89], [5.44, 5.88, 9.0], [4.37, 8.1, 8.88], [3.25, 7.37, 10.94], [4.26, 5.03, 11.02], [1.79, 5.34, 11.03], [0.57, 7.38, 11.2], [0.42, 1.26, 8.96]]}, "notes_on_the_results": {"doubts": ["For Ar as an interstitial, or on a site beside an interstitial Cu atom, at the interface: in this narrow cell its displaced atoms can form a row that closes on its own image, which is no lone defect. Such forms were set aside, with the hops whose proposed paths pass them, though one such form lies 2.46 eV lower in r²SCAN, at the relaxations' settings. "]}, "run_times": ["search for forms and paths on the learned potential PET-MAD, 33 runs (107 to 148 atoms): 2 to 4,745 s each on 8 vCPUs (AMD EPYC, Intel Xeon).", "search for forms and paths on the learned potential PET-MAD, 4 runs (146 to 148 atoms): 29 to 2,358 s each on 16 vCPUs (Intel Xeon).", "force constants on the learned potential PET-MAD, from which DFT's optimiser starts, 24 runs (146 to 148 atoms): 37 to 227 s each on 8 vCPUs (AMD EPYC, Intel Xeon).", "r²SCAN relaxations of forms, paths and saddles in the DFT code, 34 runs (146 to 148 atoms): 13 to 152 s each on one H100.", "r²SCAN single point, with a search for lower electronic states, in the DFT code, 16 runs (107 to 148 atoms): 37 to 62 s each on one H100.", "PBEsol stresses of the perfect crystal, for its lattice, in the DFT code (1 atoms): 4 s on 16 vCPUs (AMD EPYC).", "PBEsol single point, with a search for lower electronic states, in the DFT code, 11 runs (107 to 148 atoms): 23 to 36 s each on one H100.", "RPBE stresses of the perfect crystal, for its lattice, in the DFT code (1 atoms): 5 s on 16 vCPUs (AMD EPYC).", "RPBE single point, with a search for lower electronic states, in the DFT code, 11 runs (107 to 148 atoms): 24 to 51 s each on one H100.", "r²SCAN single point, with a search for lower electronic states, in the DFT code (147 atoms): 46 s on one H200.", "PBEsol single point, with a search for lower electronic states, in the DFT code (147 atoms): 26 s on one H200.", "RPBE single point, with a search for lower electronic states, in the DFT code (147 atoms): 28 s on one H200.", "r²SCAN relaxations of forms, paths and saddles in the DFT code, 4 runs (107 to 108 atoms): 237 to 719 s each on 8 vCPUs (AMD EPYC 9755)."]}